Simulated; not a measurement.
{"formula": "ScInF6", "space_group": "R-3", "property": "orbital make-up of the electronic states", "method": {"name": "r²SCAN, with Löwdin's projections of the states", "program": "our DFT code", "known_error": "In our tests on 61 crystals, our DFT code and VASP agreed within 0.05 eV on a centre and 1 point on a share nine times in ten, but another choice of orbitals often changes a share by 10 to 60% of itself, and typically moves a centre by 0.1 eV, or by 0.3 for an early metal's d and 0.7 for a metal's p."}, "notes": ["Our DFT code projects the states on free atoms' orbitals, made orthogonal by Löwdin's method, and our own script averages over energy, so counts and shares are approximate.", "A shell's centre is the mean energy of the middle 80% of its filled states, over all its element's atoms, and its marks are the means around their 10% and 90% points. Its count includes its share of the bonds, so a formally empty shell has one too.", "What a shell has below the lowest energy that is counted, as in the 2s bands of N, O and F, is left out, so its count can be short.", "Energies are from the valence-band top, and states are counted down to −12 eV, or −17 for In 5s. A shell may have gaps between its marks, so its centre is a mean and needn't be a level. Weight in a distant band can pull a mark far out, and the centre too.", "The shares of the highest filled and the lowest empty state are means over any states that are degenerate with them. Those within 0.3 eV can differ, since a flatter band nearby can outweigh that state.", "The rest of the states lies in shells that aren't named, such as most elements' outer s, or in no orbital, as between the atoms. At the lowest empty state it is so large that the named shells are a poor description. Most metals' empty p shells aren't projected on, so their neighbours' counts and shares take in part of that weight.", "The d shell of Sc is wide enough to take in part of the neighbours' states, so its weight in the filled states can be too high.", "These states are calculated without spin–orbit coupling, which would split In 5p.", "The remaining notes are on the crystal's structure and ground state.", "The gap of a halide in r²SCAN is typically 25 to 35% too narrow, by our tests."], "values": {"filled_shells": {"Sc 3d": {"electrons_per_atom": 1.0, "centre_eV": -1.7, "lower_mark_eV": -3.1, "upper_mark_eV": -0.9}, "In 5s": {"electrons_per_atom": 0.4, "centre_eV": -3.9, "lower_mark_eV": -4.0, "upper_mark_eV": -3.5}, "In 5p": {"electrons_per_atom": 0.5, "centre_eV": -2.23, "lower_mark_eV": -2.7, "upper_mark_eV": -0.9}, "F 2p": {"electrons_per_atom": 5.6, "centre_eV": -1.02, "lower_mark_eV": -2.8, "upper_mark_eV": -0.2}}, "shares_within_0.3_eV_of_the_valence_band_top_percent": {"F 2p": 99, "the rest": 1}, "shares_within_0.3_eV_of_the_conduction_band_bottom_percent": {"In 5s": 47, "F 2p": 10, "Sc 3d": 4, "In 5p": 1, "the rest": 38}, "shares_of_the_highest_filled_state_percent": {"F 2p": 99, "the rest": 1}, "shares_of_the_lowest_empty_state_percent": {"In 5s": 45, "F 2p": 9, "Sc 3d": 1, "the rest": 45}}, "structure": {"cell": {"a": 5.452, "c": 14.249}, "sites": [["Sc", "3a", 0, 0, 0], ["In", "3b", 0, 0, 0.5], ["F", "18f", 0.0052, 0.4027, 0.7487]], "relaxed_in": "r²SCAN", "starting_structure": "a calculated one, made by putting other elements into a structure from the Materials Project or the Crystallography Open Database and relaxing it with the learned potential PET-OMat"}, "ground_state": {"method": "r²SCAN", "program": "our DFT code", "energy_above_hull_meV_per_atom": 1, "magnetic_order": "none"}, "run_times": {"this_property": ["Our DFT code, r²SCAN single point with density of states (8 atoms, 6×6×6 k-mesh, 13×13×13 k-mesh for the density of states): 13 s on 16 vCPUs (AMD EPYC)."]}}